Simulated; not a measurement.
{"formula": "Ti4VTe8", "space_group": "R-3m", "property": "magnetic ground state among collinear orders", "method": {"name": "r²SCAN+rVV10", "program": "dft", "known_error": "On metals of V to Ni other than oxides and halides in our tests, it told rightly whether a magnet has a net moment or is an antiferromagnet in 82 of 96, made strong magnets' net moments 14% too large on average, and gave moments to 13 of 22 that have no magnetic order. Its competing phases and elements may have used any of our builds. Put on one zero, their energies agreed within 0.13 meV per atom in nine of ten, but about one magnetic run in fifty ended in another state."}, "notes": ["The moments are spins alone, and a site's is that within a sphere whose radius is about 0.4 of its atom's shortest bond.", "A label such as Ti1 counts that element's sites, in the structure's order.", "The values with spin–orbit coupling rest on a further run, with no atom moved and the spins started along c. All the others leave it out.", "Moments that are too large can reverse the polarisation's sign, as they do in iron.", "In our tests, without rVV10, r²SCAN made most magnetic metals' net moments too large, a few by over half. A weak moment can be several times too large, and even a large one may not be real."], "caution": "Some of these results are doubtful; see the notes after them.", "structure": {"cell": {"a": 7.671, "c": 20.307}, "sites": [["Ti", "3a", 0, 0, 0], ["Ti", "9e", 0.5, 0, 0], ["V", "3b", 0, 0, 0.5], ["Te", "6c", 0, 0, 0.2509], ["Te", "18h", 0.1655, 0.8345, 0.0835]], "relaxed_in": "r²SCAN+rVV10", "starting_structure": "a calculated one from the Alexandria database"}, "values": {"magnetic_order": "ferrimagnetic", "kind_of_order_is_decided_in_this_method": true, "net_moment_μB_per_formula_unit": 0.91, "magnetisation_T": 0.031, "site_moments_μB": {"Ti1": -0.91, "Ti2": -0.34, "V": 2.52, "Te1": 0.04, "Te2": 0.03}, "spin_polarisation_at_fermi_level_percent": -84, "with_spin_orbit": {"sizes_of_spin_moments_μB": {"Ti": {"from": 0.37, "to": 0.91}, "V": 2.51}, "net_spin_moment_μB_per_formula_unit": 0.79}, "without_it_on_the_same_k_points": {"sizes_of_spin_moments_μB": {"Ti": {"from": 0.38, "to": 0.91}, "V": 2.51}, "net_spin_moment_μB_per_formula_unit": 0.75}, "list_of_orders": [{"order": "the ground state's order (spins opposed in all of the Ti1–V pairs at 5.57 Å)", "energy_meV_per_magnetic_atom": 0}, {"order": "spins opposed in 2/3 of the Ti1–V pairs at 5.57 Å", "energy_meV_per_magnetic_atom": 43}, {"order": "spins opposed in half of the Ti1–V pairs at 5.57 Å", "energy_meV_per_magnetic_atom": 53}, {"order": "spins opposed in 1/3 of the Ti1–V pairs at 5.57 Å", "energy_meV_per_magnetic_atom": 67}]}, "ground_state": {"method": "r²SCAN+rVV10", "program": "dft", "energy_above_hull_meV_per_atom": 61}, "notes_on_the_results": {"notes": ["By their coarse meshes of k-points, the list's energies can be several meV off.", "The polarisation is averaged over about 0.1 eV, and is negative since it favours the minority spin.", "Spins are opposed in all of the Ti1–V pairs at 5.57 Å and in none of the Ti1–Ti1 pairs at 7.67 Å. The pairs that Te bridges at over 140° are Ti–Te–V at 5.57 Å (179°), all opposed.", "This is the lowest state found from nine collinear starts. The list's distances and energies, per magnetic atom, are from rougher runs with fewer k-points, on the structure relaxed from parallel spins. Some spins of a parallel start turned over by themselves, so there is no relaxed parallel state to compare with. The list leaves out the state without moments, which lies at +834. The atoms that count as magnetic here are 1/4 of the Ti and all of the V."]}}